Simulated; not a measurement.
{"formula": "Ti5S8", "space_group": "Pm", "property": "one free layer's structure and bands, and the energy to peel it off the crystal", "method": {"name": "r²SCAN+rVV10", "program": "dft", "known_error": "Layers with moments or a Hubbard U are all but untested against measurement, and in our tests of r²SCAN+rVV10 on others its exfoliation energies lay within the wide scatter of measurements for three crystals and 35% under the one measurement for a fourth, and of gapless layers only graphene has been compared, whose work function it put 0.3 eV too low."}, "notes": ["The layer is polar, so its work functions are for its lower face and then its upper one, by the heights in its structure.", "The layer's values leave out spin–orbit coupling.", "The free layer keeps the order of spins that it has within the crystal, and no other was tried.", "r²SCAN can give a metal moments that the real one lacks, so the layer's may be false, and so may the bands that it has with them.", "The shortest contact between the crystal's layers is S–S.", "The layer was relaxed with about 14 Å of vacuum between its images, keeping its symmetry, and wasn't tested for distortions or unstable vibrations. Its cell is converged to about 0.3% by its stress, with any steps made between relaxations in fixed cells.", "The space group and the ground state are the bulk crystal's, as are the sizes of the errors in the later notes, though their warnings about the method hold for the layer too.", "The remaining notes are on the crystal's structure and ground state.", "Without a U, r²SCAN+rVV10 can turn an insulating sulfide or selenide with moments into a metal, as r²SCAN did GaV₄S₈ in our tests, though most such metals had no gap in HSE06 either.", "r²SCAN+rVV10 can give a metal moments that are too large, or that the real one lacks, and can choose the wrong order."], "caution": "The crystal's structure or ground state is in some doubt; see the notes after the results.", "values": {"exfoliation_energy_meV_per_Å2": 22.7, "exfoliation_energy_meV_per_atom": 35, "layer_band_gap_eV": 0.0, "layer_states_at_fermi_level_per_eV_per_atom": 0.44, "layer_work_function_eV": [5.59, 5.71], "layer_step_in_vacuum_level_eV": 0.12, "layer_magnetic_order": "antiferromagnetic", "layer_thickness_between_outermost_nuclei_Å": 8.66, "layer_strain_when_freed_percent": 0.0, "layer_spacing_in_the_crystal_Å": 11.59, "shortest_contact_between_layers_Å": 3.54}, "structure": {"free_layer": {"layer_group_in_its_standard_setting": "pm11", "cell": {"a": 5.927, "b": 6.832, "gamma": 90.0}, "columns": ["element", "x", "y", "height_Å", "moment_within_its_sphere_μB"], "atoms": [["Ti", 0.0006, 0.25, -2.932, -0.04], ["Ti", 0.0006, 0.75, -2.932, 0.04], ["Ti", 0.5152, 0.0, -2.907, 0.0], ["Ti", 0.5152, 0.5, -2.907, 0.0], ["Ti", 0.9994, 0.25, 0.171, -0.59], ["Ti", 0.9994, 0.75, 0.171, 0.59], ["Ti", 0.1561, 0.0, 2.868, 0.0], ["Ti", 0.1561, 0.5, 2.868, 0.0], ["Ti", 0.6556, 0.25, 2.963, -0.07], ["Ti", 0.6556, 0.75, 2.963, 0.07], ["S", 0.8404, 0.0, -4.33, 0.0], ["S", 0.8404, 0.5, -4.33, 0.0], ["S", 0.3418, 0.25, -4.255, 0.0], ["S", 0.3418, 0.75, -4.255, 0.0], ["S", 0.6751, 0.25, -1.428, 0.0], ["S", 0.6751, 0.75, -1.428, 0.0], ["S", 0.1729, 0.0, -1.401, 0.0], ["S", 0.1729, 0.5, -1.401, 0.0], ["S", 0.3363, 0.25, 1.441, 0.01], ["S", 0.3363, 0.75, 1.441, -0.01], ["S", 0.8149, 0.0, 1.445, 0.0], ["S", 0.8149, 0.5, 1.445, 0.0], ["S", 0.9934, 0.25, 4.279, 0.02], ["S", 0.9934, 0.75, 4.279, -0.02], ["S", 0.4896, 0.0, 4.33, 0.0], ["S", 0.4896, 0.5, 4.33, 0.0]], "relaxed_in": "r²SCAN+rVV10"}, "bulk_crystal": {"cell": {"a": 5.927, "b": 3.416, "c": 11.743, "beta": 99.18}, "sites": [["Ti", "1a", 0, 0, 0], ["Ti", "1a", 0.0859, 0, 0.2673], ["Ti", "1a", 0.5053, 0, 0.5077], ["Ti", "1b", 0.4862, 0.5, 0.0019], ["Ti", "1b", 1.0026, 0.5, 0.4997], ["S", "1a", 0.2038, 0, 0.6216], ["S", "1a", 0.3668, 0, 0.1296], ["S", "1a", 0.6228, 0, 0.8857], ["S", "1a", 0.7835, 0, 0.3767], ["S", "1b", 0.122, 0.5, 0.8796], ["S", "1b", 0.3051, 0.5, 0.377], ["S", "1b", 0.7089, 0.5, 0.6257], ["S", "1b", 0.8693, 0.5, 0.1319]], "relaxed_in": "r²SCAN+rVV10", "starting_structure": "a calculated one from the Alexandria database"}}, "ground_state": {"method": "r²SCAN+rVV10", "program": "dft", "energy_above_hull_meV_per_atom": 41, "magnetic_order": "antiferromagnetic"}, "notes_on_the_results": {"notes": ["The cell given is the layer's magnetic one, with 2 times the area of its chemical cell.", "The remaining notes are on the crystal's structure and ground state.", "Another structure of this formula, one from the Materials Project in space group C2/m, lies 37 meV per atom below the crystal."]}, "run_times": {"this_property": ["r²SCAN+rVV10 single point, 9 runs (26 atoms, spin-polarised): from 54 s (80 k-points, cell with vacuum) to 4.7 min (480 k-points) on 16 vCPUs (AMD EPYC), summing to 25 min.", "r²SCAN+rVV10 relaxation in a fixed cell, 3 runs (26 atoms, 80 k-points, spin-polarised, cell with vacuum, 4 steps): 82 s to 2.1 min each on 16 vCPUs (AMD EPYC), summing to 5.1 min.", "r²SCAN+rVV10 single point with band energies (26 atoms, 80 k-points, bands at 88 k-points, spin-polarised, cell with vacuum): 2.8 min on 16 vCPUs (AMD EPYC).", "Together these used 8.7 vCPU-hours."]}}